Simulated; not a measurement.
{"formula": "Co2MnGe", "space_group": "Fm-3m", "property": "relaxed structure and ground state", "method": {"name": "PBE", "program": "VASP 6.6.1", "in_general": "The crystal is relaxed with density functional theory in VASP, a plane-wave PAW code, using PBE, a GGA functional, with spin. DFT starts from a learned potential's guess (PET-MAD or PET-OMat) where that lies near the starting structure, and from the starting structure too where the guess goes far. A few collinear magnetic orders are tried wherever a moment survives, and the relaxation keeps the starting symmetry unless such an order lowers it. All this is at 0 K, for perfectly ordered crystals, without zero-point energy, spin–orbit coupling, a Hubbard U or long-range dispersion forces. VASP gives the energies, forces and stresses, and our own optimiser moves the atoms and the cell, with the stress corrected for the finite cutoff."}, "structure": {"cell": {"a": 5.735}, "sites": [["Co", "8c", 0.25, 0.25, 0.25], ["Mn", "4a", 0, 0, 0], ["Ge", "4b", 0.5, 0.5, 0.5]], "relaxed_in": "PBE", "starting_structure": "a calculated one from the Materials Project", "before_relaxation": {"space_group": "Fm-3m", "cell": {"a": 5.686}, "sites": [["Co", "8c", 0.25, 0.25, 0.25], ["Mn", "4a", 0, 0, 0], ["Ge", "4b", 0.5, 0.5, 0.5]]}}, "values": {"volume_Å3_per_atom": 11.79, "density_g_per_cm3": 8.64, "formation_energy_eV_per_atom": -0.23, "band_gap_eV": 0.0, "magnetic_order": "ferromagnetic", "net_spin_moment_μB_per_formula_unit": 5.0, "largest_atomic_spin_moment_μB": 2.98}, "notes_on_the_results": {"notes": ["Relaxed Co₂MnGe: space group Fm-3m, 4 atoms in the primitive cell, 11.79 Å³ per atom, 8.64 g/cm³", "Neighbours: Co has 4 Mn at 2.48 Å, 4 Ge at 2.48 Å and 6 Co at 2.87 Å. Mn has 8 Co at 2.48 Å and 6 Ge at 2.87 Å. Ge has 8 Co at 2.48 Å and 6 Mn at 2.87 Å.", "Formation energy: −0.230 eV per atom, from ferromagnetic hcp Co (space group P6_3/mmc), α-Mn (space group I-43m, taken as ferrimagnetic, unlike the real metal) and Ge (space group Fd-3m).", "Magnetism: ferromagnetic, with a net moment of 5.00 μB per formula unit (μ₀M = 1.236 T). The moments within atomic spheres, whose radii are about 0.4 of each atom's shortest bond and so grow with it, are Co 1.03, Mn 2.98, Ge −0.03 μB.", "This is the lowest state found from nine collinear starts. On the structure relaxed from parallel spins, rougher runs with fewer k-points give the states these energies in meV per Co or Mn atom, by the share of Mn–Mn pairs that are opposed: parallel, 0; half at 4.05 Å and 2/3 at 5.73 Å, +109; half at 4.05 Å and all at 5.73 Å, +135; 2/3 at 4.05 Å and none at 5.73 Å, +135. With each relaxed and with the full k-points, the best other state of this shape lies 134 meV per Co or Mn atom higher. One opposed order ends in a cell of another shape, which differs from this one by a strain of up to 14%, and lies 97 meV per Co or Mn atom above this state. That isn't a coupling of the spins, and isn't counted as one. An order that turns over less often, as with two layers up and two down, or unevenly, as with one spin in four, lies closer to parallel spins, at +109 meV per Co or Mn atom in the rougher runs, but isn't counted as the best other state. The list leaves out further states, from +155 up.", "Band gap (PBE): none, so it is a metal. The density of states at the Fermi level, averaged over about 0.1 eV, is 0.32 per eV per atom. Its spin polarisation is 99%, in favour of the majority spin. It is a half-metal: the minority spin has a gap of 0.59 eV, with the Fermi level 0.07 eV above the gap's lower edge."]}, "run_times": {"this_calculation": ["VASP, PBE single point, 12 runs: from 13 s (4 atoms, 8×8×8 k-mesh, light settings) to 3.5 min (8 atoms, 486 k-points, spin-polarised) on 16 vCPUs (AMD EPYC), summing to 18 min.", "VASP, PBE single point (16 atoms, 128 k-points, spin-polarised, light settings): 3.1 min on 32 vCPUs (AMD EPYC).", "The learned potential PET-OMat, finite-difference Hessian to precondition DFT's relaxation, 9 runs: from 10 s to 14 s (both of those: 8 atoms) on 4 vCPUs (AMD EPYC), summing to 1.8 min.", "VASP, PBE relaxation, 9 runs (spin-polarised): from 39 s (4 atoms, 432 k-points, 2 steps) to 9.2 min (8 atoms, 216 k-points, 8 steps) on 16 vCPUs (AMD EPYC), summing to 41 min.", "VASP, PBE single point with band energies (4 atoms, 13×13×13 k-mesh, bands at 107 k-points, spin-polarised): 79 s on 16 vCPUs (AMD EPYC).", "Together these used 18 vCPU-hours."]}}